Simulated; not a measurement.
{"formula": "La3NSe2", "space_group": "C2/c", "property": "orbital make-up of the electronic states", "method": {"name": "r²SCAN+rVV10, with Löwdin's projections of the states", "program": "our DFT code", "known_error": "In our tests on 61 crystals, our DFT code and VASP agreed within 0.05 eV on a centre and 1 point on a share nine times in ten, but another choice of orbitals often changes a share by 10 to 60% of itself, and typically moves a centre by 0.1 eV, or by 0.3 for an early metal's d and 0.7 for a metal's p."}, "notes": ["Our DFT code projects the states on free atoms' orbitals, made orthogonal by Löwdin's method, and our own script averages over energy, so counts and shares are approximate.", "A shell's centre is the mean energy of the middle 80% of its filled states, over all its element's atoms, and its marks are the means around their 10% and 90% points. Its count includes its share of the bonds, so a formally empty shell has one too.", "What a shell has below the lowest energy that is counted, as in the 2s bands of N, O and F, is left out, so its count can be short.", "Energies are from the Fermi level, and states are counted down to −12 eV. A shell may have gaps between its marks, so its centre is a mean and needn't be a level. Weight in a distant band can pull a mark far out, and the centre too.", "Densities of states are of both spins, and are converged to about 5%, except beside narrow peaks and in dips. Those at the Fermi level are averaged over about 0.1 eV, so beside a steep edge they take in its tail.", "The rest of the states lies in shells that aren't named, such as most elements' outer s, or in no orbital, as between the atoms. Most metals' empty p shells aren't projected on, so their neighbours' counts and shares take in part of that weight.", "The d shell of La is wide enough to take in part of the neighbours' states, so its weight in the filled states and at the Fermi level can be too high.", "The f shell of La is empty in the free atom, so its count is mixed in from other states, and its weight in the filled states and at the Fermi level depends much on the projection.", "These states are calculated without spin–orbit coupling, which would split Se 4p.", "The remaining notes are on the crystal's structure and ground state.", "The crystal's structure is within 0.1 Å of space group Immm."], "values": {"filled_shells": {"La 5d": {"electrons_per_atom": 1.8, "centre_eV": -2.84, "lower_mark_eV": -4.9, "upper_mark_eV": -0.3}, "La 4f": {"electrons_per_atom": 0.2, "centre_eV": -2.5, "lower_mark_eV": -4.3, "upper_mark_eV": -0.2}, "N 2p": {"electrons_per_atom": 4.0, "centre_eV": -2.82, "lower_mark_eV": -3.6, "upper_mark_eV": -2.4}, "Se 4p": {"electrons_per_atom": 4.4, "centre_eV": -4.12, "lower_mark_eV": -5.1, "upper_mark_eV": -3.0}}, "states_at_the_fermi_level_per_eV_per_atom": 0.42, "mean_states_per_eV_per_atom_in_ranges_from_the_fermi_level": {"−1.5 to 0 eV": 0.22, "−0.3 to 0 eV": 0.4, "0 to 0.3 eV": 0.47, "0 to 1.5 eV": 0.67}, "shares_at_the_fermi_level_percent": {"La 5d": 74, "La 4f": 13, "Se 4p": 5, "N 2p": 2, "the rest": 5}, "states_at_the_fermi_level_per_eV_per_atom_of_its_element": {"La 5d": 0.63, "La 4f": 0.11, "N 2p": 0.06, "Se 4p": 0.068}}, "structure": {"cell": {"a": 13.361, "b": 5.893, "c": 7.866, "beta": 107.12}, "sites": [["La", "4e", 0, 0.0008, 0.25], ["La", "8f", 0.1344, 0.5, 0.5673], ["N", "4e", 0, 0.4986, 0.25], ["Se", "8f", 0.1782, 0, 0.0892]], "relaxed_in": "r²SCAN+rVV10", "starting_structure": "a calculated one from the Alexandria database"}, "ground_state": {"method": "r²SCAN+rVV10", "program": "our DFT code", "energy_above_hull_meV_per_atom": 77, "magnetic_order": "none"}, "notes_on_the_results": {"notes": ["Within 1.5 eV of the Fermi level the density of states, per eV and atom and averaged over about 0.1 eV, is highest (1.21) at the upper end of that range. Unaveraged, it is under 0.002, as in a gap or a very light band, from about −2.12 to −1.42 eV."]}, "run_times": {"this_property": ["Our DFT code, r²SCAN+rVV10 single point with density of states (12 atoms, 245 k-points, 1,296-point k-mesh for the density of states): 64 s on 16 vCPUs (AMD EPYC)."]}}